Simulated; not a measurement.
{"formula": "Cs3TlCl6", "space_group": "P2_1/c", "property": "band gap", "method": {"name": "HSE06, without phonons or spin–orbit coupling, but for the values that name the coupling", "program": "dft", "known_error": "In our tests on 150 semiconductors to which it gave 1 to 4 eV, HSE06 missed the measured gap by 0.3 eV on average, and was up to about 1 eV too narrow in ionic ones."}, "notes": ["HSE06's band edges were sought on its k-mesh, at points where the ground state's bands lie at or near their edges, and where its own levels pointed to a narrower gap. So a place that symmetry doesn't fix is usually taken from those bands, and is only rough.", "The change that spin–orbit coupling makes to the gap is from HSE06 made self-consistent with it.", "Coordinates of k are in the reciprocal axes of the conventional cell."], "values": {"band_gap_eV": 3.91, "gap_type": "indirect", "valence_top_at": "zone-boundary point k = (0.5, 0, −1)", "conduction_bottom_at": "Γ", "least_direct_gap_eV": 4.06, "least_direct_gap_at": "near k = (0.26, 0.22, −0.27)", "band_gap_with_spin_orbit_eV": 3.89, "least_direct_gap_with_spin_orbit_eV": 4.07}, "structure": {"cell": {"a": 7.572, "b": 8.457, "c": 13.703, "beta": 124.04}, "sites": [["Cs", "2a", 0, 0, 0], ["Cs", "4e", 0.2872, 0.0798, 0.7539], ["Tl", "2d", 0.5, 0, 0.5], ["Cl", "4e", 0.1871, 0.0314, 0.2814], ["Cl", "4e", 0.2509, 0.6559, 0.0401], ["Cl", "4e", 0.4017, 0.2305, 0.053]], "relaxed_in": "r²SCAN+rVV10", "starting_structure": "a calculated one from the Alexandria database"}, "ground_state": {"method": "r²SCAN+rVV10", "program": "dft", "energy_above_hull_meV_per_atom": 41, "band_gap_eV": 3.09, "band_gap_with_spin_orbit_eV": 3.09, "magnetic_order": "none"}, "notes_on_the_results": {"notes": ["The remaining notes are on the crystal's structure and ground state.", "The crystal lies 41 meV per atom above another structure of this formula, one built by analogy with a form of Cs₃HoCl₆, in space group Pbcm."]}, "run_times": {"this_property": ["HSE06 single point with band energies (20 atoms, 8 k-points, bands at 6 k-points): 30 s on 32 vCPUs (Intel Xeon).", "HSE06 single point with band energies (20 atoms, 6 k-points, bands at 2 k-points): 27 s on 16 vCPUs (Intel Xeon).", "HSE06+SOC single point with band energies (20 atoms, 6 k-points, bands at 2 k-points): 2.6 min on 32 vCPUs (Intel Xeon).", "Together these used 1.8 vCPU-hours."]}}